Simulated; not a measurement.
{"formula": "Sr3CuMnO6", "space_group": "C2/c", "property": "relaxed structure and formation energy", "method": {"name": "r²SCAN+U (U = 3 eV on Cu and 1.7 eV on Mn)", "program": "dft", "known_error": "On oxides, oxysalts and halides of mono- and divalent Cu in our tests, each left out of the fit of its elements' energies, it missed measured formation enthalpies by 0.02 eV per atom on average. Its competing phases and elements may have used one too. Put on one zero, their energies agreed within 0.13 meV per atom in nine of ten, but about one magnetic run in fifty ended in another state."}, "notes": ["A learned potential took the relaxation's first steps, and DFT finished it. No distortion of lower symmetry was looked for, except any that an order of spins or orbitals brings, so the crystal may be unstable against one.", "The hull is built from a list of measured and predicted phases of these elements, in the same method. Most of those were relaxed by a learned potential and then loosely by DFT, which in a few left the potential's cell as it was.", "The energies of the metals with a U, and of O₂, F₂ and Cl₂, each have a shift that is fitted to measured formation enthalpies.", "A label such as Sr1 counts that element's sites, in the structure's order.", "The formation energy is relative to fcc Sr (ferromagnetic in r²SCAN, unlike the real metal; the moments lower it by about 8 meV per atom), Cu's fitted energy, Mn's fitted energy and O₂'s fitted energy.", "Our list of phases has no other structure of this formula, so none was compared.", "In our tests on ten oxides and oxychlorides of divalent Cu, the gap in r²SCAN with a U missed measured ones by 0.4 eV on average, and was from 1.0 too narrow to 0.4 too wide.", "r²SCAN+U can choose the wrong magnetic order, or give one to a crystal that really has none.", "Where Cu is beyond divalent, the gap and the moments can be false: r²SCAN with a U gave both to LaCuO₃, whose films are paramagnetic metals (Wang et al., arXiv:2504.07369, 2025)."], "caution": "Some of these results are doubtful; see the notes after them.", "structure": {"cell": {"a": 9.092, "b": 9.638, "c": 6.638, "beta": 93.47}, "sites": [["Sr", "4e", 0, 0.1024, 0.25], ["Sr", "8f", 0.1845, 0.4265, 0.3804], ["Cu", "4e", 0, 0.7032, 0.25], ["Mn", "4c", 0.25, 0.25, 0], ["O", "8f", 0.0625, 0.3364, 0.0398], ["O", "8f", 0.147, 0.0825, 0.9273], ["O", "8f", 0.2171, 0.312, 0.7233]], "relaxed_in": "r²SCAN+U (U = 3 eV on Cu and 1.7 eV on Mn)", "before_relaxation": {"source": "a calculated one from the Open Quantum Materials Database", "space_group": "C2/c", "cell": {"a": 9.124, "b": 9.622, "c": 6.637, "beta": 93.16}, "sites": [["Sr", "4e", 0, 0.1017, 0.25], ["Sr", "8f", 0.1849, 0.4267, 0.3802], ["Cu", "4e", 0, 0.7036, 0.25], ["Mn", "4c", 0.25, 0.25, 0], ["O", "8f", 0.0612, 0.3377, 0.0402], ["O", "8f", 0.1457, 0.0812, 0.9273], ["O", "8f", 0.2167, 0.3125, 0.7207]]}}, "values": {"formation_energy_eV_per_atom": -2.464, "energy_above_hull_meV_per_atom": 12, "band_gap_eV": 2.04, "gap_is_direct": false, "least_direct_gap_eV": 2.15, "density_g_per_cm3": 5.46, "volume_Å3_per_atom": 13.2, "magnetic_order": "antiferromagnetic", "kind_of_order_is_decided_in_this_method": true, "net_moment_μB_per_formula_unit": 0.0, "dimensions_of_bonding": 3, "is_polar": false, "nearest_neighbours_Å": {"Mn–O": 1.91, "Cu–O": 2.0, "Sr–O": 2.45}, "neighbours": {"Sr1": "8 O at 2.48 to 2.73 Å", "Sr2": "8 O at 2.45 to 2.78 Å", "Cu": "6 O (2 at 2.00, 2 at 2.01 and 2 at 2.69 Å) [CuO₄ square, angles 81 to 97°]", "Mn": "6 O (2 at 1.91, 2 at 1.93 and 2 at 1.94 Å) [MnO₆ octahedron, angles 85 to 95°]", "O1 and O3": "1 Mn at 1.93 to 1.94 Å, 1 Cu at 2.00 to 2.01 Å (Mn–O–Cu 89°) and 4 Sr at 2.49 to 2.78 Å", "O2": "1 Mn at 1.91 Å, 4 Sr at 2.45 to 2.63 Å and 1 Cu at 2.69 Å"}, "shortest_distances_of_other_pairs_Å": {"Cu–Mn": 2.77, "Sr–Mn": 3.13, "Sr–Cu": 3.24, "Sr–Sr": 3.49}, "lowest_mixture_of_other_formulas": [{"formula": "Sr4CuMn2O9", "space_group": "P1", "share_of_atoms": 0.727, "formation_energy_eV_per_atom": -2.513, "structure_is_from": "the Materials Project"}, {"formula": "Sr2CuO3", "space_group": "Immm", "share_of_atoms": 0.273, "formation_energy_eV_per_atom": -2.375, "structure_is_from": "the Materials Project"}], "energy_above_that_mixture_meV_per_atom": 12}, "notes_on_the_results": {"notes": ["The relaxed crystal is itself among the listed phases, one from OQMD.", "Occupations of the d shells' natural orbitals, out of 1 for each spin, with U = 3 eV on Cu and 1.7 eV on Mn: Cu, majority 1.00 × 3, 0.99, 0.98 and minority 1.00 × 3, 0.98, 0.40; Mn, majority 0.99 × 3, 0.51, 0.48 and minority 0.34, 0.32, 0.14 × 2, 0.11.", "The electrons with a U may settle in several states, and this is the lowest that a search found in this cell.", "The band gap is indirect, from a point near k = (0.42, 0.01, 0.4) to Γ. The least direct gap lies at the zone-boundary point k = (0, 1, 0). Here k is in the reciprocal axes of the conventional cell."]}, "run_times": {"relaxation_and_ground_state": ["The learned potential PET-OMat, first guess at the structure, which DFT may not use (22 atoms): 11 s on 4 vCPUs (AMD EPYC).", "r²SCAN+U single point, 7 runs (22 atoms): from 17 s (36 k-points, light settings) to 32 s (36 k-points, spin-polarised) on 4 vCPUs (AMD EPYC), summing to 2.8 min.", "r²SCAN+U single point, 17 runs (spin-polarised): from 9 s (22 atoms, 42 k-points, light settings) to 65 s (22 atoms, 128 k-points) on 16 vCPUs (AMD EPYC), summing to 7.2 min.", "r²SCAN+U search for the lowest filling of the orbitals, 2 runs (22 atoms, 12 k-points, spin-polarised, light settings): 32 to 42 s each on 4 vCPUs (AMD EPYC).", "r²SCAN+U relaxation (22 atoms, 36 k-points, spin-polarised, 6 steps): 18 s on 16 vCPUs (AMD EPYC).", "r²SCAN+U single point with band energies, 2 runs (22 atoms, 128 k-points, spin-polarised): 82 s (bands at 59 k-points) and 88 s (bands at 141 k-points) on 16 vCPUs (AMD EPYC).", "Together these used 3.1 vCPU-hours."]}}